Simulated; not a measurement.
{"fragment": "TiBr4", "formula": "TiBr4", "covered_by": "I*, 8 in the cell, or 5.9 a nm²", "face": "C54-TiSi₂(111)", "about": "Part of a network of reactions for the thermal atomic layer deposition of TiSi2 on itself. The slab was cut from the crystal at rev-vdW-DF2's lattice (a = 4.805, b = 8.267, c = 8.541 Å), and is 6.9 Å thick, with its lowest 42% of atoms held and Si outermost. In rev-vdW-DF2 it had the lowest surface energy of 26 endings of 9 low-index faces that aren't polar, each in its smallest cell, at chemical potentials midway between those of the film's equilibria with its two neighbouring solids. In rev-vdW-DF2's tests of this slab with Cl, CO and an adatom, a finer k-mesh than the energies' moved an energy of adsorption by up to 0.01 eV (1.1%), a wider cell (where the site was the same) by 0.006 eV (0.5%), and more held layers by 0.04 eV (3.5%), where the percentages are of those energies' mean size. The film is taken to be this form of the crystal, though it may grow in another, or be amorphous.", "method": "Plane-wave PAW DFT in our DFT code. rev-vdW-DF2 made the structures and vibrations, from starts that learned potentials proposed, and r²SCAN+rVV10, optB88-vdW and RPBE are single points on those structures. optB88-vdW is close kin to rev-vdW-DF2, so their agreement shows little. RPBE has no dispersion, so it binds large fragments too weakly, to the slab and to each other. A star marks what is adsorbed. Energies are electronic, with no zero-point energy unless they say so. PET-MAD ran with D3 dispersion. The slab is Ti24Si48, with its lowest 30 atoms held, in a cell of 1.36 nm² by 27.5 Å, with a dipole correction. Its k-mesh is 2×2 shifted for structures and 3×3 for energies, which are extrapolated from a Gaussian smearing of 0.2 eV. Each energy had a search for lower electronic states. rev-vdW-DF2's also tested for a magnet, and the other methods have spin only where it found one. In a bond or a structure the slab's atoms are marked (s) and the layer's (l), and z is from the slab's highest atom under the layer alone. Atoms count as bonded within 1.22 times the sum of their covalent radii plus 0.1 Å, and hollows of different stacking aren't told apart. Wavenumbers are with the slab held still, so by the reduced mass the stretch of a bond to one of its atoms is too low, by up to about half where that atom is much the lighter. The layer is held still too, so the stretch of a heavy atom's bond to one of its light atoms can be several times too low. The layer's copies are spectators, and whatever the equation names is added to them. Every structure has that same count, which stay whole on the slab but are arranged anew, and its energy is taken against the layer alone, as its own search arranged it, which needn't be the lowest way. What is added can squeeze the spectators into the rest of a small cell, which can cost more than on a wide face at this coverage. Only a metal atom that is added, bare or in a complex, may bond to spectators, and not if one of its ligands is their like. Any other bond to one counts as another species, and so as another step. Whether such a layer would form, or last at a process's temperature, isn't tested here.", "the_layer_alone_in_rev-vdW-DF2": {"copies_by_their_bonds": {"I to 1 Si and 1 Ti": 6, "I to 1 Si": 2}}, "known_errors": ["Against 9 binding energies of H, O and small molecules on Ru, Rh and Ir, derived from measurements, the mean absolute error was 0.33 eV (29% of the mean size) in rev-vdW-DF2, 0.49 (43%) in r²SCAN+rVV10, 0.33 (29%) in optB88-vdW and 0.29 (25%) in RPBE. In rev-vdW-DF2, all of them were too strong. RPBE's error is mostly that of NH₃ and two alkanes, which it binds too weakly or not at all. In rev-vdW-DF2, 7 differences between them of over 0.2 eV (0.61 on average) were 25% off, and 100% had the right sign. So rev-vdW-DF2 missed our pass mark (0.2 eV and 25%, with differences under 50% off and 85% right in sign). Trends between faces are barely tested. No measured case had a halogen, a precursor or a large ligand, or was on Mo or a compound.", "In all 26 whole reactions that were checked against tabulated enthalpies (of metal halides, carbonyls and RuO₄), all four methods put the way from the gaseous precursor to the film too far uphill, by a mean 1.6 to 1.9 eV a molecule (47% to 57% of the mean size). Their spread doesn't show this error, and how it's shared among the steps is unknown.", "That check is of clean faces. Among spectators only two values were checked, water's binding among O on Ru and CO's barrier to burning among O on Rh (with 0.44 of a layer, against the measured 0.5), and the mean absolute error was 0.18 eV (20% of the mean size) in rev-vdW-DF2, 0.33 (37%) in r²SCAN+rVV10, 0.18 (21%) in optB88-vdW and 0.27 (30%) in RPBE. These are too few for a pass.", "A lower arrangement may exist. A fragment that is no step's reactant has seldom had such a start.", "Of 161 random states and tops on covered faces, a search twice as long from another seed found one lower by over 0.1 eV for 29 (18%), by 1.12 eV at most, and only a higher one for 25. It found one for 1 of the 2 that had none.", "In 14 random cases with no spin in the narrower cells, VASP's r²SCAN+rVV10 gave the saddles' heights over their two ends within 0.008 eV of this program's on average (1.0% of their mean size), and 0.04 eV at worst."], "search": "The learned potential PET-MAD relaxed 112 starts, and then 96 changes to the lowest. The starts brought the free molecule down onto the layer or into a hole in it, or took its poses from the clean face, so a lower form may lie behind a barrier. Some were set aside, as two spectators came within bonding distance (8 starts); one of the slab's atoms left its site (6 starts); it broke up (4 starts); a spectator rose out of contact with the slab (1 start). Another learned potential relaxed the lowest again. DFT relaxed 6 of the proposed structures.", "reaction": "TiBr4(g) → TiBr4*", "its_energy_eV": {"covered": {"rev-vdW-DF2": -0.51, "r²SCAN+rVV10": -0.5, "optB88-vdW": -0.69, "RPBE": 0.51, "range": "1.20 eV, 217% of their mean size (0.19 eV without RPBE)", "signs": "differ, but only by RPBE's"}, "clean": {"rev-vdW-DF2": -0.99, "r²SCAN+rVV10": -0.97, "optB88-vdW": -0.98, "RPBE": 0.54}}, "rise_from_the_clean_face_eV": {"rev-vdW-DF2": 0.48, "r²SCAN+rVV10": 0.47, "optB88-vdW": 0.3, "RPBE": -0.02, "range": "0.50 eV, 157% of their mean size (0.18 eV without RPBE)", "signs": "too near zero to tell"}, "in_rev-vdW-DF2": {"bonded": "no bond to the slab", "bonded_on_the_clean_face": "Ti to 2 Si and 1 Ti; Br to 1 Ti (×2)", "bonds_to_the_slab_Å": "none, and the nearest contact is 3.31 Å", "own_bonds_Å": {"Ti1–Br2": 2.34, "Ti1–Br3": 2.33, "Ti1–Br4": 2.33, "Ti1–Br5": 2.34}, "bader_charge_e": -0.07, "bader_charges_e": {"Ti1": 1.74, "Br2": -0.46, "Br3": -0.44, "Br4": -0.44, "Br5": -0.47}, "work_function_eV": {"the_layer_alone": 4.99, "with_it": 5.03}, "wavenumbers_cm-1": "8 10 13 23 25 35 69 70 83 83 88 216 366 377 381", "to_the_nearest_spectators_Å": ["Br5–I(l) 3.90", "Br5–I(l) 3.95", "Br2–I(l) 4.01"], "structure_Å": "Ti1 0.00 0.00 4.72; Br2 1.85 -1.43 4.63; Br3 -1.78 -1.05 5.80; Br4 0.57 1.99 5.79; Br5 -0.68 0.52 2.55; I(l) -4.46 0.52 1.60; I(l) -1.49 4.27 1.58; I(l) 0.33 -3.25 1.39"}, "notes": ["TiBr4* is bound differently on the clean face (Ti to 2 Si and 1 Ti; Br to 1 Ti (×2)), so the two faces' values are of unlike states."], "doubts": ["Some of these results are doubtful; see the notes after them."], "notes_on_the_results": {"doubts": ["In rev-vdW-DF2 1 of 5 starts of TiBr4* on the clean face didn't stay as they were. The lowest of those became TiBr3* + Br*, 0.01 eV below the given state, which may be short-lived."]}, "run_times": ["a search for a fragment's layers with the learned potential PET-MAD (90 atoms): 1,979 s on 16 vCPUs (AMD EPYC).", "anneals by molecular dynamics, and relaxations with a learned potential, and not DFT (80 atoms): 102 s on one shared H100.", "relaxations with a learned potential, and not DFT, 2 runs (80 to 85 atoms): 1 s each on one shared H100.", "rev-vdW-DF2 relaxation of a slab in our DFT code, 11 runs (80 to 85 atoms): 59 to 660 s each on 16 vCPUs (AMD EPYC, Intel Xeon).", "rev-vdW-DF2 single point on a slab in our DFT code, with a search for lower electronic states, 4 runs (80 to 85 atoms): 53 to 798 s each on 16 vCPUs (AMD EPYC, Intel Xeon).", "a search for a fragment's poses with the learned potential PET-MAD (77 atoms): 675 s on 16 vCPUs (AMD EPYC).", "a search for a fragment's poses among spectators with the learned potential PET-MAD (85 atoms): 678 s on 16 vCPUs (AMD EPYC).", "r²SCAN+rVV10 single point on a slab in our DFT code, with a search for lower electronic states, 2 runs (80 to 85 atoms): 117 to 141 s each on 16 vCPUs (AMD EPYC).", "optB88-vdW single point on a slab in our DFT code, with a search for lower electronic states, 2 runs (80 to 85 atoms): 58 to 125 s each on 16 vCPUs (Intel Xeon).", "RPBE single point on a slab in our DFT code, with a search for lower electronic states, 2 runs (80 to 85 atoms): 44 to 54 s each on 16 vCPUs (AMD EPYC).", "rev-vdW-DF2 force constants of an adsorbate by finite differences in our DFT code (85 atoms): 600 s on 16 vCPUs (AMD EPYC)."]}